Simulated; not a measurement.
{"formula": "SrPbSe2", "space_group": "P4/mmm", "property": "refractive index and optical absorption", "method": {"name": "r²SCAN with spin–orbit coupling, by independent particles, with the shift that would give HSE06's gap without the coupling, and without excitons, local fields or phonons", "program": "dft", "known_error": "In our tests it missed 15 measured gaps of compounds of Tl, Pb or Bi by 0.4 eV on average, mostly too low, and eight refractive indices were 4% too high."}, "notes": ["Each transition is smeared by 0.1 eV, which limits how well an onset is placed.", "The remaining notes are on the crystal's structure and ground state.", "The ground state's two gaps alone don't show whether spin–orbit coupling has inverted the bands.", "Without spin–orbit coupling, the gap in r²SCAN+rVV10 of a compound of Pb, Bi or Po can be far wider than the real one, as it is in PbTe and Bi₂Te₃.", "With spin–orbit coupling a gap in r²SCAN+rVV10 is usually too narrow, unless the bands are inverted, so it needn't be nearer the real one than the gap without."], "caution": "Some of these results are doubtful; see the notes after them.", "structure": {"cell": {"a": 4.379, "c": 6.189}, "sites": [["Sr", "1a", 0, 0, 0], ["Pb", "1d", 0.5, 0.5, 0.5], ["Se", "1b", 0, 0, 0.5], ["Se", "1c", 0.5, 0.5, 0]], "relaxed_in": "r²SCAN+rVV10", "starting_structure": "a calculated one from the Alexandria database"}, "values": {"refractive_index_at_long_wavelengths": 3.49, "electronic_permittivity": 12.2, "refractive_index_at_589_nm": 3.91, "refractive_index_at_589_nm_by_polarisation": {"across c": 3.87, "along c": 4.01}, "birefringence_at_long_wavelengths": 0.11, "birefringence_at_589_nm": 0.148, "abbe_number": null, "onset_of_direct_absorption_at_1_per_μm_eV": 0.64, "onset_above_band_gap_eV": 0.13, "onset_of_direct_absorption_at_10_per_μm_eV": 1.56, "direct_absorption_at_589_nm_per_μm": 26, "efficiency_of_an_ideal_solar_cell_0.5_μm_thick_by_direct_absorption_percent": 13.6}, "ground_state": {"method": "r²SCAN+rVV10", "program": "dft", "energy_above_hull_meV_per_atom": 0, "magnetic_order": "none"}, "notes_on_the_results": {"notes": ["Every transition is moved up by 0.13 eV, which without the coupling would make the least direct gap 1.27 eV, as in HSE06. The coupling narrows r²SCAN's least direct gap by 0.76 eV, to 0.37 eV, which the shift makes 0.50 eV. It narrows r²SCAN's band gap by 0.76 eV, and the same change turns the 1.27 eV in HSE06 into 0.50 eV.", "The polarisations' onsets lie close together: their spread, from where one reaches 1 per μm to where all do, is 0.03 eV.", "Up to 8 eV, the mean ε₂, smoothed by 0.1 eV, has peaks of 18 at 2.7 eV and 6.3 at 5.5 eV.", "Light of 589 nm lies above the direct gap, so the index there is the real part of a complex one, which we haven't tested and which can change fast with the wavelength. The mean index rises by 0.0313 from 656 to 486 nm, for an Abbe number of 93.0, which doesn't count, since the crystal absorbs at or near those wavelengths.", "Sunlight (AM1.5G) offers 66.7 mA/cm² above the band gap of 0.50 eV, of which a film 500 nm thick on a mirror, with no reflection at its front, absorbs 61.1. With only the radiative loss of a perfect absorber with that gap, a film's efficiency would be 13.6%.", "Without the coupling, by the same functional and shift, absorption would reach 1 per μm at 1.47 eV, which is 0.20 eV above its band gap of 1.27 eV; the spread between polarisations would be 0.29 eV; at 589 nm the absorption would be 9.9 per μm and the index 4.04; a film's efficiency would be 27.8%."]}, "run_times": {"this_property": ["r²SCAN single point, 2 runs (4 atoms): 4 s (72 k-points) and 6 s (288 k-points) on 4 vCPUs (AMD EPYC).", "r²SCAN single point with band energies, 3 runs (4 atoms, 72 k-points): from 5 s (bands at 29 k-points) to 8 s (bands at 78 k-points) on 4 vCPUs (AMD EPYC), summing to 18 s.", "HSE06 single point with band energies (4 atoms, 108 k-points, bands at 5 k-points): 11 s on 16 vCPUs (AMD EPYC).", "r²SCAN+SOC single point with band energies (4 atoms, 72 k-points, with a search for the band edges over many further k-points): 7 s on 16 vCPUs (AMD EPYC).", "r²SCAN+SOC ground state and band symmetries (4 atoms, 144 k-points): 12 s on 16 vCPUs (AMD EPYC).", "r²SCAN+SOC single point with independent-particle optics (4 atoms, 567 k-points, 36,288-point k-mesh for the optics, 110 bands): 7.6 min on 16 vCPUs (AMD EPYC).", "r²SCAN single point with independent-particle optics (4 atoms, 567 k-points, 36,288-point k-mesh for the optics, 55 bands): 44 s on 16 vCPUs (AMD EPYC).", "r²SCAN single point with independent-particle optics (4 atoms, 150 k-points, 75-point k-mesh for the optics, 55 bands, k·p interpolation between the k-points): 12 s on 4 vCPUs (AMD EPYC).", "Together these used 2.4 vCPU-hours."]}}